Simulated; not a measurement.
{"formula": "Bi2CoTiO6", "space_group": "P2_1/c", "property": "electric field gradients and quadrupole couplings", "method": {"name": "r²SCAN+U (U = 2.3 eV on Co and 1.4 eV on Ti)", "program": "dft", "known_error": "In our tests on 74 crystals, none a known magnet or with a U, 83 quadrupole couplings lay typically 10% from the measured ones, but small ones can be far off, and in four salts with nearly degenerate d orbitals Fe's Mössbauer splittings were mostly 1.6 to 3 times too large."}, "notes": ["The gradients are for atoms at rest. Vzz is the tensor's principal value of largest size. A coupling is the size of eQVzz/h, for the isotope's tabulated quadrupole moment Q (Stone, IAEA, INDC(NDS)-0833, 2021, and for Bi arXiv:2503.19488). A site's number counts its element's sites in the structure's order. The gradients are calculated with harder PAW data than usual, which can change the gradients at elements other than Bi by about a tenth.", "Spin–orbit coupling is left out, which can move the gradients at and beside Bi. In our tests it moved some heavy elements' by next to nothing, and Bi's in Bi₂Se₃ by over half.", "The gradients are those of the magnetic state, whose order, uneven filling of the orbitals or slight distortion can give a site a gradient or an asymmetry that the structure's symmetry forbids. Where it makes a site's atoms differ, the largest is given. An NQR line leaves out the hyperfine field of that order, which would split it.", "The remaining notes are on the crystal's structure and ground state.", "In our tests on oxides, the gap in r²SCAN with a U missed measured ones by 0.5 eV on average, and was about as often too wide as too narrow.", "With spin–orbit coupling a gap in r²SCAN+U is usually too narrow, so it needn't be nearer the real one than the gap without.", "r²SCAN+U can choose the wrong magnetic order, or give one to a crystal that really has none."], "caution": "Some of these results are doubtful; see the notes after them.", "structure": {"cell": {"a": 5.443, "b": 5.721, "c": 9.48, "beta": 124.49}, "sites": [["Bi", "4e", 0.239, 0.0501, 0.7483], ["Co", "2a", 0, 0, 0], ["Ti", "2d", 0.5, 0, 0.5], ["O", "4e", 0.1549, 0.1849, 0.4547], ["O", "4e", 0.269, 0.7087, 0.4484], ["O", "4e", 0.3598, 0.033, 0.2571]], "relaxed_in": "r²SCAN+U (U = 2.3 eV on Co and 1.4 eV on Ti)", "starting_structure": "a calculated one from the Open Quantum Materials Database"}, "values": {"sites": {"Bi": {"Vzz_1e21_V_per_m2": -13.0, "asymmetry": 0.52, "Vzz_axis": "at 43° to its shortest bond (to O)", "isotope": "209Bi", "quadrupole_coupling_size_MHz": 132, "highest_NQR_line_MHz": 21.6}, "Co": {"Vzz_1e21_V_per_m2": 10.4, "asymmetry": 0.29, "isotope": "59Co", "quadrupole_coupling_size_MHz": 106, "highest_NQR_line_MHz": 22.5}, "Ti": {"Vzz_1e21_V_per_m2": 0.61, "asymmetry": 0.68, "isotope": "49Ti", "quadrupole_coupling_size_MHz": 3.64, "highest_NQR_line_MHz": 0.742}, "O1": {"Vzz_1e21_V_per_m2": 0.78, "asymmetry": 0.43, "isotope": "17O", "quadrupole_coupling_size_MHz": 0.483, "highest_NQR_line_MHz": 0.14}, "O2": {"Vzz_1e21_V_per_m2": 0.81, "asymmetry": 0.9, "isotope": "17O", "quadrupole_coupling_size_MHz": 0.504, "highest_NQR_line_MHz": 0.135}, "O3": {"Vzz_1e21_V_per_m2": 2.58, "asymmetry": 0.86, "isotope": "17O", "quadrupole_coupling_size_MHz": 1.6, "highest_NQR_line_MHz": 0.432}}}, "ground_state": {"method": "r²SCAN+U", "program": "dft", "energy_above_hull_meV_per_atom": 35, "magnetic_order": "antiferromagnetic"}, "notes_on_the_results": {"notes": ["By Löwdin's projections, Bi's p orbital along the axis of Vzz holds 0.54 electrons, and the two across it 0.52 each on average. These counts move charge from anions to cations, so they compare only between sites with like neighbours, and to about 0.03 electron. In our tests an imbalance of under 0.2 electron followed the gradient poorly.", "Where the asymmetry is near 1, Vzz's sign and axis say little.", "The remaining notes are on the crystal's structure and ground state.", "The electrons with a U may settle in several states, and this is the lowest that a search found in this cell.", "The ground state's band edges weren't searched for again with spin–orbit coupling, so its gap with that may be too wide."]}, "run_times": {"this_property": ["r²SCAN+U single point with electric field gradients (40 atoms, 80 k-points, spin-polarised, 800 eV cutoff): 2.2 min on 16 vCPUs (AMD EPYC).", "r²SCAN+U single point (40 atoms, 80 k-points, spin-polarised): 73 s on 16 vCPUs (AMD EPYC).", "Together these used 55 vCPU-minutes."]}}